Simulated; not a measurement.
{"formula": "V2GeC", "space_group": "P6_3/mmc", "property": "the bulk modulus, at the volume where the RPA's energy is least", "method": {"name": "the RPA on the bulk modulus, starting from the crystal as relaxed in r²SCAN", "program": "VASP 6.6.1; our DFT code", "by_quantity": ["bulk modulus: RPA"], "in_general": "Exact exchange plus correlation in the random-phase approximation (RPA), on r²SCAN's orbitals (usually PBEsol's with Na), at five volumes, without vibrations. The ground state's method gives the curve's shape. Against measurements listed by Goldzak et al. (2022) and Levämäki et al. (2014), it missed on average by 2% for seven simple insulators, 4% for ten nonmagnetic transition metals and 7% for five soft metals. r²SCAN missed by 3, 8 and 6%. VASP gives the exchange and correlation energies, or our DFT code for a soft metal, and the other repeats them only in a separate check. Our own scripts choose the cells, combine and extrapolate the runs, and fit the curve.", "caveats": ["The error is judged from the energies' scatter and their changes with the settings, and from the error of the volume, on which a modulus depends steeply. It leaves out the RPA's own error."]}, "notes": ["VASP calculated the energy by the RPA, with exact exchange, on r²SCAN's orbitals, at 9.60, 10.61, 11.73, 12.96 and 14.32 Å³ per atom. The cell's shape changes as it does under a slight pressure in r²SCAN. At each volume, r²SCAN relaxed the atoms.", "The exact exchange has a correction for the frozen outer core of Ge, from separate runs with and without those shells in the valence.", "The error is judged from the energies' scatter and their changes with the settings, and from the error of the volume, on which a modulus depends steeply. It leaves out the RPA's own error. The calculations went as far as 50 k-points, with reduced cutoffs on the finest mesh."], "structure": {"cell": {"a": 3.001, "c": 12.031}, "sites": [["V", "4f", "1/3", "2/3", 0.5888], ["Ge", "2c", "1/3", "2/3", 0.25], ["C", "2a", 0, 0, 0]], "relaxed_in": "r²SCAN", "starting_structure": "a calculated one from the Materials Project"}, "values": {"bulk_modulus_by_the_RPA_in_GPa": 196}, "notes_on_the_results": {"notes": ["Bulk modulus by the RPA: 196 ± 17 GPa, at zero pressure and without vibrations. That is at 11.81 Å³ per atom, where its energy is least.", "From the same cells r²SCAN gives 197 GPa, at its own 11.73 Å³ per atom. The two methods' own moduli differ by no more than the error, so this doesn't settle which is the larger.", "At those volumes the RPA's energy lies 376, 89, 0, 55 and 213 meV per atom above the lowest of them, and r²SCAN's figures are 346, 79, 0, 64 and 228.", "r²SCAN's curve is scaled and tilted to fit the RPA's energies, which scatter about it by 1.4 meV per atom. The symmetry is kept, so nothing here tests whether the crystal is stable."], "on_the_method": {"uncertainty_of_the_calculation": {"bulk modulus": "16 GPa"}}}, "run_times": {"this_calculation": ["Our DFT code, r²SCAN relaxation in a fixed cell, 7 runs (8 atoms, 1,024 k-points): from 6 s (3 steps) to 14 s (4 steps) on 16 vCPUs, summing to 69 s."]}}